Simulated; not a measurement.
{"formula": "ScTaNi2Sn2", "space_group": "R3m", "property": "band gap", "method": {"name": "HSE06, without phonons or spin–orbit coupling, but for the values that name the coupling", "program": "dft", "known_error": "In our tests on eight compounds of Cr, Fe, Co or Ni without moments, HSE06's gap was always wider than the measured one, by 0.5 to 2.3 eV, about as much as it lay above plain r²SCAN's."}, "notes": ["HSE06's band edges were sought on its k-mesh, at points where the ground state's bands lie at or near their edges, and where its own levels pointed to a narrower gap. So a place that symmetry doesn't fix is usually taken from those bands, and is only rough.", "The change that spin–orbit coupling makes to the gap is from HSE06 made self-consistent with it.", "Coordinates of k are in the reciprocal axes of the conventional cell."], "structure": {"cell": {"a": 4.25, "c": 20.912}, "sites": [["Sc", "3a", 0, 0, 0], ["Ta", "3a", 0, 0, 0.4976], ["Ni", "3a", 0, 0, 0.3789], ["Ni", "3a", 0, 0, 0.8698], ["Sn", "3a", 0, 0, 0.249], ["Sn", "3a", 0, 0, 0.7489]], "relaxed_in": "r²SCAN", "starting_structure": "a calculated one, made by putting other elements into a structure from the Materials Project or the Crystallography Open Database and relaxing it with the learned potential PET-OMat"}, "values": {"band_gap_eV": 0.59, "gap_type": "indirect", "valence_top_at": "Γ", "conduction_bottom_at": "zone-boundary point k = (0, 0.5, 1)", "least_direct_gap_eV": 1.38, "least_direct_gap_at": "near k = (0.29, 0, 1.25)", "band_gap_with_spin_orbit_eV": 0.51, "least_direct_gap_with_spin_orbit_eV": 1.35}, "ground_state": {"method": "r²SCAN", "program": "dft", "energy_above_hull_meV_per_atom": 0, "band_gap_eV": 0.52, "band_gap_with_spin_orbit_eV": 0.45, "magnetic_order": "none"}, "run_times": {"this_property": ["HSE06 single point with band energies, 2 runs (6 atoms): 11 s (32 k-points, bands at 2 k-points) and 35 s (196 k-points, bands at 5 k-points) on 16 vCPUs (AMD EPYC).", "HSE06+SOC single point with band energies (6 atoms, 32 k-points, bands at 2 k-points): 72 s on 16 vCPUs (AMD EPYC).", "Together these used 31 vCPU-minutes."]}}